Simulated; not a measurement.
{"formula": "SrCuSi", "space_group": "P-6m2", "property": "plasma frequency and Fermi velocity", "method": {"name": "r²SCAN", "program": "The DFT code and BoltzTraP2 26.3.1", "known_error": "In our tests on 28 metals, its plasma frequencies missed the measured ones by 13% in the median and were mostly too high, most of all in the magnets Fe and FeSn, at 1.7 and 2.6 times the measured."}, "notes": ["BoltzTraP2 interpolated the bands from 240 irreducible k-points. The sums over the Fermi surface are at 300 K, without spin–orbit coupling. The plasma frequency is Drude's, unscreened. All electrons are taken to have one mean free path λ, which isn't calculated. Correlations that make electrons heavier are left out."], "values": {"plasma_frequency_eV": 4.9, "rms_fermi_velocity_1e5_m_per_s": 6.42, "resistivity_times_mean_free_path_1e-16_ohm_m2": 14.7, "lowest_plasma_frequency_eV": 1.69, "highest_plasma_frequency_eV": 5.89, "resistivity_times_mean_free_path_along_best_axis_1e-16_ohm_m2": 10.7, "resistivity_times_mean_free_path_along_worst_axis_1e-16_ohm_m2": 62.8}, "structure": {"cell": {"a": 4.082, "c": 4.694}, "sites": [["Sr", "1a", 0, 0, 0], ["Cu", "1d", "1/3", "2/3", 0.5], ["Si", "1f", "2/3", "1/3", 0.5]], "relaxed_in": "r²SCAN", "starting_structure": "a calculated one from the Alexandria database"}, "ground_state": {"method": "r²SCAN", "program": "dft", "energy_above_hull_meV_per_atom": 36, "magnetic_order": "none"}, "notes_on_the_results": {"notes": ["The plasma frequency is 5.89 eV in the ab plane and 1.69 along c, with a root mean square of 4.90. On their own k-mesh, these sums have 0.50 states per eV and atom at the Fermi level.", "The resistivity times λ is 10.7 × 10⁻¹⁶ Ω m² in the ab plane and 62.8 along c, with a harmonic mean of 14.7."]}, "run_times": {"this_property": ["r²SCAN single point with band energies, 3 runs (3 atoms, 900 k-points): from 13 s (bands at 114 k-points) to 17 s (bands at 320 k-points) on 4 vCPUs (AMD EPYC), summing to 43 s.", "BoltzTraP2, band interpolation and Boltzmann transport, 2 runs (3 atoms, 3 bands): 9 s (114 irreducible k-points) and 9 s (240 irreducible k-points) on 4 vCPUs (Intel Xeon).", "Together these used 4.1 vCPU-minutes."]}}